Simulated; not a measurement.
{"formula": "MgHgSi2P4", "space_group": "I-4", "property": "band gap under pressure", "method": {"name": "r²SCAN, from cells of slightly less and more volume with the shape and atoms relaxed, at 0 K", "program": "dft", "known_error": "In our tests of r²SCAN on nine mostly stiff crystals without moments, the gap's dE/d ln V was on average 1.0 eV from the measured one and its dE/dP 7 meV per GPa, though a soft crystal's error per GPa can be many times that."}, "notes": ["The slopes leave out spin–orbit coupling, which can change them.", "The remaining notes are on the crystal's structure and ground state.", "The gap in r²SCAN is typically 20 to 30% too narrow, by our tests."], "caution": "Some of these results are doubtful; see the notes after them.", "structure": {"cell": {"a": 5.674, "c": 10.428}, "sites": [["Mg", "2a", 0, 0, 0], ["Hg", "2c", 0, 0.5, 0.25], ["Si", "2b", 0, 0, 0.5], ["Si", "2d", 0, 0.5, 0.75], ["P", "8g", 0.2064, 0.2533, 0.6231]], "relaxed_in": "r²SCAN", "starting_structure": "a calculated one from the Open Quantum Materials Database"}, "values": {"gap_slope_with_pressure_meV_per_GPa": null, "gap_slope_with_log_volume_eV": null, "least_direct_gap_slope_with_log_volume_eV": 1.26, "hydrostatic_bulk_modulus_GPa": 82.2}, "ground_state": {"method": "r²SCAN", "program": "dft", "energy_above_hull_meV_per_atom": 0, "band_gap_eV": 1.8, "band_gap_with_spin_orbit_eV": 1.8, "magnetic_order": "none"}, "notes_on_the_results": {"notes": ["With 2% less and more volume (steps of 0.02 in ln V), and the shape and atoms relaxed, the pressure changes by +1.72 and −1.57 GPa, which is a bulk modulus of 82.2 GPa. Each 1% of volume changes a by 0.31% and c by 0.38%.", "The r²SCAN gap changes by −11 meV when squeezed and by +1 meV when stretched. Those make no single slope. The squeezed side alone gives a dE/d ln V of 0.55 eV and the stretched side 0.05, and neither counts as a result.", "The least direct gap changes by −25 meV when squeezed and by +25 meV when stretched, so its dE/d ln V is 1.26 eV and its dE/dP is −15.3 meV per GPa."]}, "run_times": {"this_property": ["r²SCAN relaxation in a fixed cell, 5 runs (8 atoms, 245 k-points): from 4 s (1 step) to 13 s (2 steps) on 16 vCPUs, summing to 36 s.", "r²SCAN single point with band energies, 3 runs (8 atoms, 4×4×4 k-mesh, bands at 45 k-points): 11 to 13 s each on 4 vCPUs (Intel Xeon), summing to 36 s.", "Together these used 12 vCPU-minutes."]}}